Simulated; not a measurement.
{"formula": "BaMnRuO6", "space_group": "P312", "property": "infrared spectrum", "method": {"name": "PBEsol+U (U = 3.9 eV on Mn and 3.5 eV on Ru), from the harmonic vibrations at Γ and the Born charges", "program": "dft", "known_error": "In our tests of r²SCAN on 200 measured infrared and Raman lines of 41 crystals, half of the frequencies were within 1.6% and nine in ten within 7%, soft ones worst, but no intensity was compared with a measurement; none of those tests was on a magnet or was in PBEsol+U."}, "notes": ["By symmetry, the optical modes are 3A1, seen in Raman spectra alone; 5A2, seen in infrared spectra alone; and 8E, seen in both Raman and infrared spectra.", "Only a few kinds of bond are examined in naming a mode's motion, so it may also stretch others.", "The magnetic order has less symmetry than the atoms, and the modes are averaged over its domains, so any splitting that it causes is left out.", "The lines are at their harmonic, transverse frequencies. Stability away from Γ wasn't calculated. Intensities are areas, averaged over directions and for a mole of the formula as it's written. A relative one has the largest as 100, and is null where symmetry forbids the line. Brackets give the direction of the field that is absorbed. Only the main shares of the kinetic energy are given.", "The remaining notes are on the crystal's structure and ground state.", "r²SCAN+U can choose the wrong magnetic order, or give one to a crystal that really has none."], "caution": "Some of these results are doubtful; see the notes after them.", "values": {"infrared_active_lines": 13, "strongest_line_cm-1": null}, "structure": {"cell": {"a": 5.099, "c": 5.702}, "sites": [["Ba", "1a", 0, 0, 0], ["Mn", "1d", "1/3", "2/3", 0.5], ["Ru", "1f", "2/3", "1/3", 0.5], ["O", "6l", 0.0029, 0.3945, 0.6874]], "relaxed_in": "r²SCAN+U (U = 1.7 eV on Mn)", "starting_structure": "a calculated one from the Alexandria database"}, "ground_state": {"method": "r²SCAN+U", "program": "dft", "energy_above_hull_meV_per_atom": 14, "magnetic_order": "ferrimagnetic", "kind_of_order_is_decided_in_this_method": false}, "notes_on_the_results": {"notes": ["In r²SCAN+U the gap is under 0.3 eV, so the crystal was relaxed again in PBEsol+U, with a U of 3.9 eV on Mn and 3.5 eV on Ru. These results are for that crystal, and the structure that is given is the one from which it began. The new cell is 1.4% smaller, and its gap on the k-mesh is 0.25 eV. In PBEsol+U the least direct gap is only 0.28 eV, under our limit of 0.3 eV, below which the response to a field may not be converged. So the spectrum's numbers are only as calculated, and none but the number of lines counts as a value.", "The second strongest line, at 504 cm⁻¹, is 95% as strong as the strongest, so a small error could make them change places.", "The Born charges, as means over directions and each element's atoms, are 3.17 for Ba, 3.99 for Mn, 6.10 for Ru and −2.21 for O. A line's dipole needn't follow from the mean Born charges, since their principal values run from 2.68 to 4.15 for Ba, from 1.21 to 5.38 for Mn, from 3.07 to 7.61 for Ru and from −3.74 to −0.82 for O.", "In this method a strain lowers the structure's energy, so it is mechanically unstable, and these values are for it undistorted.", "The remaining notes are on the crystal's structure and ground state.", "The magnetic order is undecided, since the lowest states are too close to rank with confidence.", "A distortion to a lower symmetry strains the crystal by up to 1.8% and shifts atoms by up to 0.05 Å, which is averaged out in the structure that is given.", "The crystal has moments on Ru, which has no U, and in our tests on such compounds so narrow a gap in r²SCAN+U was typically a seventh of HSE06's.", "The ground state leaves out spin–orbit coupling, which is strong on Ru, and can change or remove the moments, and with them the order and any gap."]}, "run_times": {"this_property": ["PBEsol+U single point, 14 runs (9 atoms, spin-polarised): from 8 s (45 k-points, light settings) to 30 s (384 k-points) on 4 vCPUs (Intel Xeon), summing to 3.9 min.", "PBEsol+U search for the lowest filling of the orbitals, 2 runs (9 atoms, 3×3×3 k-mesh, spin-polarised, light settings): 11 to 31 s each on 4 vCPUs (Intel Xeon).", "PBEsol+U relaxation, 2 runs (9 atoms, spin-polarised): 13 s (300 k-points, 2 steps) and 23 s (144 k-points, 9 steps) on 16 vCPUs (Intel Xeon).", "PBEsol+U single point with band energies (9 atoms, 300 k-points, bands at 277 k-points, spin-polarised): 44 s on 16 vCPUs (Intel Xeon).", "PBEsol+U single point with band energies, 2 runs (9 atoms, 300 k-points, spin-polarised): 34 s (bands at 8 k-points) and 54 s (bands at 14 k-points) on 4 vCPUs (Intel Xeon).", "PBEsol+U DFPT Γ-point phonons, permittivity and Born charges with their ground state (9 atoms, 300 k-points, 756-point k-mesh for the density and further k-points of its own for the field's response, spin-polarised): 8.1 min on 16 vCPUs (Intel Xeon).", "Together these used 2.9 vCPU-hours."]}}